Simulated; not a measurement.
{"formula": "SrCu6P2", "space_group": "P4/mmm", "property": "orbital make-up of the electronic states", "method": {"name": "r²SCAN, with Löwdin's projections of the states", "program": "our DFT code", "known_error": "In our tests on 61 crystals, our DFT code and VASP agreed within 0.05 eV on a centre and 1 point on a share nine times in ten, but another choice of orbitals often changes a share by 10 to 60% of itself, and typically moves a centre by 0.1 eV, or by 0.3 for an early metal's d and 0.7 for a metal's p."}, "notes": ["Our DFT code projects the states on free atoms' orbitals, made orthogonal by Löwdin's method, and our own script averages over energy, so counts and shares are approximate.", "A shell's centre is the mean energy of the middle 80% of its filled states, over all its element's atoms, and its marks are the means around their 10% and 90% points. Its count includes its share of the bonds, so a formally empty shell has one too.", "Energies are from the Fermi level, and states are counted down to −12 eV, or −17 for P 3p. A shell may have gaps between its marks, so its centre is a mean and needn't be a level. Weight in a distant band can pull a mark far out, and the centre too.", "Densities of states are of both spins, and are converged to about 5%, except beside narrow peaks and in dips. Those at the Fermi level are averaged over about 0.1 eV, so beside a steep edge they take in its tail.", "The rest of the states lies in shells that aren't named, such as most elements' outer s, or in no orbital, as between the atoms. Most metals' empty p shells aren't projected on, so their neighbours' counts and shares take in part of that weight.", "The empty d shell of Sr is projected on for the shares, and not for the counts.", "The d shell of Sr is wide enough to take in part of the neighbours' states, so its weight at the Fermi level can be too high."], "values": {"filled_shells": {"Cu 3d": {"electrons_per_atom": 9.8, "centre_eV": -3.14, "lower_mark_eV": -4.6, "upper_mark_eV": -1.8}, "P 3p": {"electrons_per_atom": 4.4, "centre_eV": -3.72, "lower_mark_eV": -6.2, "upper_mark_eV": -0.7}}, "states_at_the_fermi_level_per_eV_per_atom": 0.25, "mean_states_per_eV_per_atom_in_ranges_from_the_fermi_level": {"−1.5 to 0 eV": 0.47, "−0.3 to 0 eV": 0.32, "0 to 0.3 eV": 0.21, "0 to 1.5 eV": 0.23}, "shares_at_the_fermi_level_percent": {"P 3p": 32, "Cu 3d": 29, "Sr 4d": 7, "the rest": 32}, "states_at_the_fermi_level_per_eV_per_atom_of_its_element": {"Sr 4d": 0.17, "Cu 3d": 0.11, "P 3p": 0.36}}, "structure": {"cell": {"a": 4.009, "c": 8.459}, "sites": [["Sr", "1a", 0, 0, 0], ["Cu", "1b", 0, 0, 0.5], ["Cu", "1d", 0.5, 0.5, 0.5], ["Cu", "4i", 0, 0.5, 0.3225], ["P", "2h", 0.5, 0.5, 0.1939]], "relaxed_in": "r²SCAN", "starting_structure": "a calculated one, made by putting other elements into a structure from the Materials Project or the Crystallography Open Database and relaxing it with the learned potential PET-OMat"}, "ground_state": {"method": "r²SCAN", "program": "our DFT code", "energy_above_hull_meV_per_atom": 8, "magnetic_order": "none"}, "notes_on_the_results": {"notes": ["Within 1.5 eV of the Fermi level the density of states, per eV and atom and averaged over about 0.1 eV, is highest (0.70) at the lower end of that range. Within 1.5 eV of the Fermi level it is lowest (0.17) at +0.40 eV."]}, "run_times": {"this_property": ["Our DFT code, r²SCAN single point with density of states, 2 runs (9 atoms, 405 k-points, 2,048-point k-mesh for the density of states): 16 to 19 s each on 16 vCPUs (AMD EPYC).", "Of these, the runs added for the analysis of the shells (methods run: r²SCAN) used 5.1 vCPU-minutes.", "Of these, the runs added for the analysis of the Fermi level (methods run: r²SCAN) used 4.3 vCPU-minutes.", "A calculation may also rest on runs that weren't added for it."]}}